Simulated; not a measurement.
{"material": "amorphous Hf₇₂Al₂₈ oxide", "family": "amorphous high-κ oxides", "design": {"base": "Hf", "second": "Al", "second_percent": 28, "third": null, "third_percent": 0, "fourth": null, "fourth_percent": 0, "nitrogen": 0}, "nominal_atomic_percent": {"Al": 9.79, "Hf": 25.17, "O": 65.03}, "method": "The learned potential PET-MAD-S 1.6 cooled 6 melts of about 102 atoms (starting temperature 4100 to 4500 K) at 89 to 98 K/ps, with its pressure corrected to DFT's, to 45% of their starting temperature, and then to 300 K in a few ps. r²SCAN+rVV10 then relaxed each glass's atoms and volume at 0 K. Springs kept the hot anions from pairing. So fast a quench leaves more disorder than a real glass has, and the composition may really crystallise or unmix. VASP then calculated the cells in r²SCAN+rVV10 at one k-point, without spin. A cell counts as relaxed if no force is over 0.15 eV/Å. A learned potential proposes how the ions follow a strain or a field, and directions in which it slides are pinned. That can leave one cell's modulus a fifth too high. The moduli are Voigt's averages, an upper bound. Neighbours are counted within 1.32 times the cation's usual distance to its three nearest anions, and their means are over the cations. The mean bond length averages each kind of bond's median. The formation energy is from the elements' crystals and molecules, whose runs had their own cutoff and k-meshes, with no correction. The electrons' responses are plain r²SCAN's. The spectrum is of independent electrons on a finer mesh, with the empty bands raised by HSE06's shift. Tauc's line is fitted where α is 30,000 to 200,000 per cm, and no gap is given where it ends well below the cells' lowest transitions. The index is at 633 nm, from ε∞ in a finite field, with that spectrum's dispersion.", "check_against_measurements": {"summary": "Against measurements on dense films and bulk glasses of oxides and oxynitrides, this method's mean error, and its root-mean-square error in a change, were: density 1% low and 5% (45 cases); Young's modulus 18% low and 21% (29 cases); index 1% high and 3% (34 cases); dielectric constant κ 3% low and 37% (76 cases); Tauc gap 13% low and 23% (31 cases, and 1 with no value). Over amorphous materials of all sorts, they were 1% high and 2% for 50 bond lengths, and 1% high and 13% for 53 coordination numbers. No formation energy or thermal conductivity was compared.", "properties": {"density": {"bar": "met", "least_change_taken_as_resolved": "12%"}, "Young's modulus": {"bar": "missed, with an error in a change of 21% (23% among films), against a bar of 11% and 64% for predicting no change", "least_change_taken_as_resolved": "26%"}, "refractive index": {"bar": "missed, with an error in a change of 4.1% among films, against a bar of 3.5% and 19% for predicting no change", "least_change_taken_as_resolved": "7%"}, "dielectric constant κ": {"bar": "missed, with an error in a change of 37% (45% among films), against a bar of 15% and 90% for predicting no change", "least_change_taken_as_resolved": "57%"}, "Tauc gap": {"bar": "missed, with an error in a change of 23%, against a bar of 9% and 39% for predicting no change", "least_change_taken_as_resolved": "26%"}, "mean bond length": {"bar": "missed, with an error in a change of 2.7% among films, against a bar of 2% and 22% for predicting no change", "least_change_taken_as_resolved": "4%"}, "mean coordination number": {"bar": "missed, with an error in a change of 13% (15% among films), against a bar of 10% and 69% for predicting no change", "least_change_taken_as_resolved": "17%"}}}, "density_g_per_cm3": {"mean": 8.18, "standard_error": 0.08, "cells": 6}, "youngs_modulus_gpa": {"mean": 170.534, "standard_error": 5.78, "cells": 6}, "refractive_index": {"mean": 2.01, "standard_error": 0.006, "cells": 4}, "static_dielectric_constant": {"mean": 17.173, "standard_error": 0.271, "cells": 4}, "tauc_gap_ev": {"mean": 5.613, "standard_error": 0.071, "cells": 4}, "mean_coordination": {"mean": 6.066, "standard_error": 0.065, "cells": 6}, "mean_bond_length_angstrom": {"mean": 2.049, "standard_error": 0.003, "cells": 6}, "formation_energy_ev_per_atom": {"mean": -3.607, "standard_error": 0.007, "cells": 6}, "reuss_lower_bound_on_youngs_modulus_gpa": 161.188, "neighbours": {"Al": {"O": {"number": 4.85, "median_distance_angstrom": 1.829}}, "Hf": {"O": {"number": 6.542, "median_distance_angstrom": 2.113}}, "O": {"Al": {"number": 0.735, "median_distance_angstrom": 1.829}, "Hf": {"number": 2.528, "median_distance_angstrom": 2.113}}}, "spectrum": {"note": "Near and below the gap it includes the defect states that so fast a quench leaves.", "photon_energy_ev": [4.6, 5.1, 5.6, 6.1, 6.6, 7.1, 7.6, 8.1, 8.6], "epsilon_2": [0.0, 0.005, 0.054, 0.296, 1.0, 2.26, 3.503, 4.352, 4.731]}, "notes_on_the_results": {"remarks": ["HSE06's highest filled and lowest empty levels at Γ, which may be a defect's, lie 5.61, 5.15, 5.21, 5.33 eV apart in the cells. It puts the six levels on each side of the gap 1.13 eV further apart, on average, than r²SCAN does.", "Tauc's line is fitted to the cells' mean r²SCAN spectrum of independent electrons, raised by that much, where α is 30,000 to 200,000 cm⁻¹. α first reaches 10,000 cm⁻¹ at 5.75 eV and 100,000 cm⁻¹ at 6.50 eV.", "The cells' own indices are 1.993, 2.009, 2.017, 2.021, and those cells' mean density is 8.203 g/cm³."]}, "run_times": ["melt and quench on the learned potential PET-MAD-S 1.6 (with VASP's single points, to correct its pressure), 3 runs (100 to 103 atoms): 6,638 to 7,335 s each on 4 vCPUs (AMD EPYC).", "r²SCAN+rVV10 relaxation in VASP, 6 runs (100 to 103 atoms): 352 to 799 s each on 16 vCPUs (AMD EPYC).", "r²SCAN response to a field in VASP, 4 runs (100 to 103 atoms): 691 to 1,791 s each on 16 vCPUs (AMD EPYC, Intel Xeon).", "r²SCAN+rVV10 force constants in VASP, 4 runs (100 to 103 atoms): 511 to 853 s each on 16 vCPUs (AMD EPYC).", "r²SCAN+rVV10 elastic constants in VASP, 6 runs (100 to 103 atoms): 725 to 1,774 s each on 16 vCPUs (AMD EPYC, Intel Xeon).", "HSE06 levels in VASP, 4 runs (100 to 103 atoms): 146 to 278 s each on 16 vCPUs (AMD EPYC).", "r²SCAN optical spectrum in VASP, 4 runs (100 to 103 atoms): 496 to 836 s each on 16 vCPUs (AMD EPYC).", "melt and quench on the learned potential PET-MAD-S 1.6, 3 runs (100 to 103 atoms): 4,710 to 4,910 s each on 4 vCPUs (AMD EPYC)."]}